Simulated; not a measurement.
{"formula": "LaSn", "space_group": "Cmcm", "property": "relaxed structure and formation energy", "method": {"name": "r²SCAN", "program": "dft", "known_error": "On alloys and other crystals with few anions or none in our tests, it missed measured formation enthalpies by 0.05 eV per atom and volumes by 1.5% on average. Its competing phases and elements may have used one too. Put on one zero, their energies agreed within 0.13 meV per atom in nine of ten, but about one magnetic run in fifty ended in another state."}, "notes": ["A learned potential took the relaxation's first steps, and DFT finished it. No distortion of lower symmetry was looked for, except any that an order of spins or orbitals brings, so the crystal may be unstable against one.", "The values with spin–orbit coupling rest on a further run, with no atom moved. All the others leave it out.", "The hull is built from a list of measured and predicted phases of these elements, in the same method. Most of those were relaxed by a learned potential and then loosely by DFT, which in a few left the potential's cell as it was.", "The states at the Fermi level are averaged over about 0.1 eV.", "The formation energy is relative to double hcp La and grey Sn.", "The relaxed crystal is itself among the listed phases, one from the Materials Project.", "r²SCAN puts grey tin, the reference for Sn, about 0.1 eV per atom too far below white tin, the metal (against the real difference in Mehl et al., arXiv:2010.07168). So a metal's formation energy can be about 0.1 eV too high for each Sn atom, as our fit to measured intermetallics also finds, with a wide scatter. That changes its energy above the hull only where elemental Sn is a competing phase."], "caution": "Some of these results are doubtful; see the notes after them.", "structure": {"cell": {"a": 4.839, "b": 12.006, "c": 4.446}, "sites": [["La", "4c", 0, 0.1361, 0.25], ["Sn", "4c", 0, 0.4136, 0.25]], "relaxed_in": "r²SCAN", "before_relaxation": {"source": "a calculated one from the Materials Project", "space_group": "Cmcm", "cell": {"a": 4.841, "b": 11.991, "c": 4.446}, "sites": [["La", "4c", 0, 0.1362, 0.25], ["Sn", "4c", 0, 0.4135, 0.25]]}}, "values": {"formation_energy_eV_per_atom": -0.92, "energy_above_hull_meV_per_atom": 0, "cohesive_energy_eV_per_atom": 4.52, "band_gap_eV": 0.0, "states_at_fermi_level_per_eV_per_atom": 0.72, "unenhanced_sommerfeld_coefficient_mJ_per_K2_per_mol_of_atoms": 1.71, "density_g_per_cm3": 6.63, "volume_Å3_per_atom": 32.28, "magnetic_order": "none", "formation_energy_with_spin_orbit_eV_per_atom": -0.923, "band_gap_with_spin_orbit_eV": 0.0, "states_at_fermi_level_with_spin_orbit_per_eV_per_atom": 0.73, "dimensions_of_bonding": 3, "is_polar": false, "nearest_neighbours_Å": {"Sn–Sn": 3.04, "La–Sn": 3.33}, "neighbours": {"La": "7 Sn (1 at 3.33, 4 at 3.34 and 2 at 3.60 Å) and 2 La at 3.95 Å", "Sn": "2 Sn at 3.04 Å and 7 La (1 at 3.33, 4 at 3.34 and 2 at 3.60 Å)"}, "lowest_mixture_of_other_formulas": [{"formula": "La5Sn4", "space_group": "Pnma", "share_of_atoms": 0.562, "formation_energy_eV_per_atom": -0.928, "structure_is_from": "the Materials Project"}, {"formula": "La3Sn4", "space_group": "Cmcm", "share_of_atoms": 0.438, "formation_energy_eV_per_atom": -0.861, "structure_is_from": "the Materials Project"}], "energy_above_that_mixture_meV_per_atom": -21}, "notes_on_the_results": {"notes": ["Another structure of this formula, one built by analogy with a form of LaGe, in space group Pnma, lies 5 meV per atom above the crystal, which counts as a tie, and has nearly the same volume.", "No lower state came from starting with parallel or opposed spins. The first, coarse run had moments, which died in the relaxation."]}, "run_times": {"relaxation_and_ground_state": ["r²SCAN single point, 10 runs: from 5 s (4 atoms, 240 k-points, light settings) to 19 s (8 atoms, 128 k-points, spin-polarised, light settings) on 4 vCPUs (AMD EPYC), summing to 1.8 min.", "r²SCAN single point (8 atoms, 128 k-points, spin-polarised, light settings): 8 s on 16 vCPUs (AMD EPYC).", "r²SCAN relaxation, 3 runs (4 atoms): from 14 s (288 k-points, spin-polarised, 6 steps) to 17 s (1,600 k-points, 5 steps) on 16 vCPUs (AMD EPYC), summing to 45 s.", "r²SCAN single point with band energies (4 atoms, 320 k-points, bands at 268 k-points): 16 s on 4 vCPUs (AMD EPYC).", "r²SCAN single point with density of states (4 atoms, 1,404 k-points): 8 s on 16 vCPUs (AMD EPYC).", "r²SCAN+SOC single point with density of states (4 atoms, 1,404 k-points): 26 s on 16 vCPUs (AMD EPYC).", "Together these used 31 vCPU-minutes."]}}